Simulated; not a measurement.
{"film": "amorphous In–Zn oxide (In:Zn = 5:1)", "defect": "one added F", "series": "Added F atoms in amorphous In–Zn oxide (In:Zn = 5:1), from site to site", "method": "Plane-wave PAW DFT in our DFT code, at the one k-point (¼, ¼, ¼) and at the film's own fixed lattice. r²SCAN found the structures, with the middle of a smooth cutoff at 330 eV in the searches and then at 540 eV. HSE06, DD-PBE0 and HISS are single points at those structures, at 510 eV. DD-PBE0 has 1/ε∞ = 0.244 of exact exchange, by the film's calculated ε∞, and HISS is a double range-separated hybrid. An even number of electrons was relaxed without spin, and then tested for a lower magnetic state in r²SCAN, but not in the hybrids. \"HSE06, relaxed\" is no single point, but has each structure converged again in HSE06. At each charge DFT relaxed starting structures about the site. Where a first round of those gave a form of the wanted sort, with an even number of electrons, a learned potential proposed more. The lowest form of that sort was taken, which needn't be the lowest in the cell. Where hops were searched, it then settled, step by step, into any lower minimum that it reaches with its charge kept, either over less than 0.2 eV or, if that minimum is no hop away, by a way no higher than its lowest hop. The film wasn't annealed about it. Only the ion F⁻ was searched, between the film's atoms or in the place of an O that it pushes out. The first starts lay within about 3.5 Å of the chosen O, and were followed wherever they relaxed to. A formation energy has the Fermi level at the same method's conduction edge, counts F from ½F₂ at rest, and has Kumagai and Oba's correction for a charge's images. The edges are from a 2×2×2 mesh through Γ. Electrons that spread over more than a quarter of the atoms are the band's, and give no value. Atoms' charges and spins, lengths and harmonic wavenumbers are r²SCAN's, the last with all but the defect's own atoms held. A free energy adds the ideal gases, those atoms' modes and an O₂'s spin states, less the chosen O's three modes for each O of the film that those atoms include or replace, and no other change in the film's vibrations or edges. To see whether the glass itself had relaxed, each of r²SCAN's forms was undone and relaxed, which can miss a gain. A form one hop away wasn't, and may include one. It's the end of a hop that was recorded, and others may end lower. In, Ga and Zn count as bonded to O, F or N within 2.65, 2.35 and 2.5 Å, and to Cl within 0.35 more. Two anions are bonded within 2.1 Å, or 2.3 with Cl. A metal's count of O leaves out an added O₂. Its bond to O is broken or made if it passes that length by 0.15 Å on both sides. Coordinates are in Å from the middle of the defect's anions, or from the O that has most of a lone hole, as are a form's distances to the chosen site and to other forms. The film's change leaves out any atom that is added or taken out, with its bonds.", "film's_making": "The film is modelled by 7 cubic, periodic and stoichiometric cells of 174 atoms, with no surface and no hydrogen of their own. A learned potential cooled each from a melt, at 30 K/ps from 1,900 to 700 K, at no pressure. Most compositions were cooled more slowly, but those like this one then tend to crystallise. 1 more of this film's cells was dropped for beginning to crystallise. r²SCAN relaxed the cells to zero pressure, though a cube keeps a shear stress of about 1 GPa, and aged them: it put a vacancy (neutral, and +2) or a proton at each O, or a hydride beside each metal atom, relaxed, undid that and relaxed again, and kept any form that was over 0.04 eV lower with no O–O or metal–metal bond. A wider search can still find lower ones. A sputtered or ALD film isn't made so, and its structure may differ.", "known_errors": "At 30 sites of ten such defects in three compositions, r²SCAN's search was repeated with up to twice the starts and other random shakes. Of their 55 forms, 51 kept their energy within 0.05 eV. The other four differed by 0.3 to 0.5 eV (20 to 35% of r²SCAN's mean gap), two each way, so a search can miss a lower form. In cells four times as large, relaxed again in r²SCAN at the lower cutoff and with no new search, 55 formation energies moved by 0.13 eV, and 39 levels by 0.12 (root mean squares; both about 9% of that gap). Those of charged added O, of two holes and of two trapped electrons moved by up to 0.5. At the same structures, 16 r²SCAN levels differed in VASP by 0.04 eV, and 47 formation energies by 0.08 (root mean squares; 3 and 6% of that gap).", "lab_check": "No energy or level of this defect in an amorphous film was compared with a measurement, so those and their trends with composition are unchecked. In crystals, the enthalpies of making ZnF₂ and GaF₃ from their metals' oxides and F₂, with O₂ given off, were compared with measured ones, at 298 K and with r²SCAN's harmonic modes. HSE06's were 2.5% off (0.05 eV for each F; a root mean square), within our bar of 0.2 eV, r²SCAN's and DD-PBE0's 3%, and HISS's 6%. HSE06's gap of amorphous InGaZnO₄ is 21% under measured ones, and DD-PBE0's and HISS's are 8 to 9% over.", "cell": {"atoms": "In60 Zn12 O102", "side_Å": 13.3, "film's_density_g/cm³": 6.63}, "site": "cell 1, site 137, an O that was chosen at random, apart from its cell's others", "cell's_gap_eV": {"r²SCAN": 0.87, "HSE06": 1.89, "DD-PBE0": 2.52, "HISS": 2.82, "HSE06, relaxed": 1.94}, "calculated_static_permittivity_in_the_correction": 15.4, "charges": [{"charge": "−1", "starting_structures": "45", "it_is": "a fluoride ion", "its_anions": [{"atom": "F", "its_metals_(and_how_many_O_each_has)": "In at 2.12 Å (5 O), In at 2.19 Å (6 O), In at 2.35 Å (5 O)", "Bader_charge_e": -0.8}], "from_the_chosen_site_Å": 5.77, "film's_change": {"furthest_move": "O by 0.21 Å"}, "atoms_within_3.5_Å_xyz": "F 0.00 0.00 0.00; In -1.93 0.75 -0.42; In 1.90 -0.58 -0.92; In 1.26 1.52 1.29; O 2.15 -0.50 1.31; O -2.21 -1.44 -0.14; O -0.62 2.56 0.47; O 0.95 -2.51 -0.31; O 2.02 1.68 -0.75; Zn 1.02 -2.03 1.67; O -1.20 1.69 -2.14; O -0.04 1.08 2.79; O 1.14 -0.21 -2.91; O -2.78 0.72 1.53; O -0.63 -1.81 2.84; In 0.45 3.12 -1.39; In -1.13 -3.26 -0.52", "its_own_atoms'_wavenumbers_cm⁻¹": [460, 275, 209], "formation_energy_eV": {"r²SCAN": -3.21, "HSE06": -3.13, "DD-PBE0": -3.42, "HISS": -3.87, "HSE06, relaxed": -3.17}, "of_which_the_images'_correction_in_r²SCAN_eV": 0.09, "to_add_for_a_free_energy_eV": {"against": "1 bar of F₂", "100 °C": 0.33, "250 °C": 0.46}}], "note_on_the_runs": "A run of rough relaxations has up to four, with the time of all and the steps of the longest.", "run_times": ["rough r²SCAN relaxations of a search, in our DFT code, 13 runs (174 to 175 atoms): 105 to 1,486 s each on 4 vCPUs (AMD EPYC, Intel Xeon).", "relaxations with a learned potential, and not DFT (175 atoms): 9 s on one shared H100.", "r²SCAN relaxation and single point, in our DFT code (175 atoms): 464 s on 8 vCPUs (Intel Xeon).", "single points in HSE06, DD-PBE0, HISS, with the search for lower states, in our DFT code (175 atoms): 48 s on one H100.", "HSE06 relaxation and single point, in our DFT code (175 atoms): 25 s on one H100.", "r²SCAN force constants by finite differences, in our DFT code, 2 runs (174 to 175 atoms): 223 to 236 s each on 8 vCPUs (AMD EPYC).", "the molecule F₂ in each method, with its modes, in our DFT code (2 atoms): 262 s on 8 vCPUs (AMD EPYC 9755).", "rough r²SCAN relaxations of a search, in our DFT code (174 atoms): 17 s on one H200.", "r²SCAN relaxation and single point, in our DFT code (174 atoms): 19 s on one H200.", "single points in HSE06, DD-PBE0, HISS, with the search for lower states, in our DFT code (174 atoms): 64 s on one H200.", "HSE06 relaxation and single point, in our DFT code (174 atoms): 21 s on one H200.", "single points in r²SCAN, HSE06, DD-PBE0, HISS, with the search for lower states, in our DFT code (174 atoms): 143 s on one H200.", "single points in HSE06, with the search for lower states, in our DFT code (174 atoms): 45 s on one H200."]}